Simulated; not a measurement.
{"formula": "La3Se4", "space_group": "I-43d", "property": "vacancy", "of": {"defect": "La vacancy", "charge": 0}, "method": {"name": "r²SCAN+rVV10 supercell, relaxed in a fixed cell", "program": "dft", "known_error": "In 25 pure metals the vacancy's energy was 0.3 eV from the measured one on average and up to 1.1 eV off; no alloy or metallic compound was checked, and of magnetic compounds only two oxides, whose O vacancies were 0.3 and 0.9 eV too high."}, "notes": ["It is in a supercell of 56 atoms that repeats every 12.8 Å.", "Its cell was run without spin, so no moment was looked for.", "In the compound the chemical potential of La is at most its element's, and wherever it is lower, the vacancy costs less by as much."], "values": {"formation_energy_with_its_atom_put_in_its_element_eV": 1.83, "the_same_with_no_atom_moved_eV": 2.36, "element_as": "double hcp La (space group P6_3/mmc)", "change_of_net_moment_muB": null}, "structure": {"cell": {"a": 9.057}, "sites": [["La", "12a", 0.375, 0, 0.25], ["Se", "16c", 0.0752, 0.0752, 0.0752]], "relaxed_in": "r²SCAN+rVV10", "starting_structure": "a measured one from the Crystallography Open Database"}, "ground_state": {"method": "r²SCAN+rVV10", "program": "dft", "energy_above_hull_meV_per_atom": 6, "magnetic_order": "none"}, "notes_on_the_results": {"notes": ["Relaxing moves the nearest atoms: 8 Se by 0.08 Å outwards on average.", "A learned potential (PET-OMat) gave DFT its first guess, and found no other low minimum by pushing the atoms around this vacancy."]}, "run_times": {"this_property": ["The learned potential PET-OMat, relaxations of a supercell with a vacancy (55 atoms, 1 defect position): 21 s on 16 vCPUs (AMD EPYC).", "r²SCAN+rVV10 relaxation in a fixed cell, 2 runs (16 k-points): 32 s (56 atoms, 4 steps) and 59 s (55 atoms, 5 steps) on 16 vCPUs (Intel Xeon).", "r²SCAN+rVV10 single point, 3 runs: from 18 s (14 atoms, 500 k-points) to 3.0 min (55 atoms, 5×5×5 k-mesh) on 16 vCPUs (Intel Xeon), summing to 3.7 min.", "r²SCAN+rVV10 single point (14 atoms, 4×4×4 k-mesh): 23 s on 4 vCPUs (Intel Xeon).", "Together these used 90 vCPU-minutes.", "Its runs, timed or not, include those on the perfect crystal, but not any shared ones behind its element's energy."]}}